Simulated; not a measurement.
{"formula": "Pt2AuZn4", "space_group": "Cmmm", "property": "surface energy and work function", "of": {"face": "(0 1 0)", "termination": "half a plane of AuZn2, with Pt at 2.13 Å beneath it as cut"}, "method": {"name": "r²SCAN on a slab", "program": "dft", "known_error": "In our r²SCAN tests, work functions were 0.2 eV too low on average and up to 0.7 (37 faces of 16 crystals), and five elements' mean surface energies within 21% of measurement; compounds' are untested."}, "notes": ["The surface stress is rough: in our test on one face of a metal, it went from 0.8 to 1.9 N/m with the mesh and the thickness.", "The cut leaves half of one plane on each side, and a face that ends in a whole plane can have very different values.", "The cut breaks 20.0 Zn–Zn (2.54 to 3.12 Å), 16.0 Pt–Zn (2.62 to 2.65 Å), 8.0 Au–Zn (2.63 Å) and 8.0 Pt–Au (3.06 Å) bonds per nm², for the two new faces together.", "The slab is bare and stoichiometric. A learned potential (PET-OMat) chose its cut and starting positions, from which r²SCAN relaxed it. A reconstruction may have been missed, and no other thickness was tried.", "The values leave out spin–orbit coupling."], "values": {"surface_energy_J_per_m2": 1.15, "work_function_eV": 4.58, "tensile_surface_stress_averaged_over_directions_N_per_m": 2.6, "outer_atoms_move_out_from_slab_middle_A": {"Zn": -0.19, "Au": 0.32}}, "structure": {"cell": {"a": 5.696, "b": 8.853, "c": 4.392}, "sites": [["Pt", "4i", 0, 0.2594, 0], ["Au", "2c", 0.5, 0, 0.5], ["Zn", "4f", 0.25, 0.25, 0.5], ["Zn", "4g", 0.223, 0, 0]], "relaxed_in": "r²SCAN", "starting_structure": "a calculated one from the Alexandria database", "slab": {"atoms": 56, "thickness_A": 17.7, "surface_cell": {"a": 4.39, "b": 11.39, "gamma": 90.0}}}, "ground_state": {"method": "r²SCAN", "program": "dft", "energy_above_hull_meV_per_atom": 13, "magnetic_order": "none"}, "notes_on_the_results": {"notes": ["Another cut of this face gives 1.14 J/m², as the mean of its two sides."]}, "run_times": {"this_property": ["The learned potential PET-OMat, first guess at the structure, which DFT may not use (7 atoms): 7 s on 4 vCPUs (AMD EPYC).", "The learned potential PET-OMat, screening and relaxations of candidate slabs, 3 runs (at most 112 atoms): from 58 s (1 face) to 5.2 min (12 faces) on 16 vCPUs (AMD EPYC), summing to 7.5 min.", "r²SCAN relaxation in a fixed cell, 5 runs (cell with vacuum): from 30 s (28 atoms, 49 k-points, 4 steps) to 75 s (56 atoms, 36 k-points, 5 steps) on 16 vCPUs, summing to 4.0 min.", "r²SCAN single point, 10 runs: from 11 s (7 atoms, 1,815 k-points) to 64 s (28 atoms, 130 k-points, cell with vacuum) on 16 vCPUs, summing to 5.7 min.", "Together these used 4.6 vCPU-hours.", "These runs were for 5 cuts of its faces together."]}}